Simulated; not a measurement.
{"step": "Ru(CH2CHCH2)2(cod)* + O* → Ru(CH2CHCH2)(CH2CCH2)(cod)* + OH*", "covered_by": "O*, 12 in the cell, or 7.5 a nm²", "abbreviations": {"cod": "1,5-cyclooctadiene, C8H12"}, "face": "Ru(0001)", "about": "Part of a network of reactions for the thermal atomic layer deposition of Ru on itself. The slab was cut from the crystal at rev-vdW-DF2's lattice (a = 2.711, c = 4.276 Å), and is 6.4 Å thick, with its lowest 50% of atoms held. In rev-vdW-DF2's tests of this slab with Cl, CO and an adatom, a finer k-mesh than the energies' moved an energy of adsorption by up to 0.01 eV (0.5%), a wider cell (where the site was the same) by 0.01 eV (0.6%), and more held layers by 0.07 eV (3.3%), where the percentages are of those energies' mean size.", "method": "Plane-wave PAW DFT in our DFT code. rev-vdW-DF2 made the structures and vibrations, from starts that learned potentials proposed, and r²SCAN+rVV10, optB88-vdW and RPBE are single points on those structures. optB88-vdW is close kin to rev-vdW-DF2, so their agreement shows little. RPBE has no dispersion, so it binds large fragments too weakly, to the slab and to each other. A star marks what is adsorbed. Energies are electronic, with no zero-point energy unless they say so. PET-MAD ran with D3 dispersion. The slab is Ru100, with its lowest 50 atoms held, in a cell of 1.59 nm² by 27.5 Å, with a dipole correction. Its k-mesh is 2×2 shifted for structures and 3×3 shifted for energies, which are extrapolated from a Gaussian smearing of 0.2 eV. Each energy had a search for lower electronic states. rev-vdW-DF2's also tested for a magnet, and the other methods have spin only where it found one. In a bond or a structure the slab's atoms are marked (s) and the layer's (l), and z is from the slab's highest atom under the layer alone. Atoms count as bonded within 1.22 times the sum of their covalent radii plus 0.1 Å, and hollows of different stacking aren't told apart. Wavenumbers are with the slab held still, so by the reduced mass the stretch of a bond to one of its atoms is too low, by up to about half where that atom is much the lighter. The layer is held still too, so the stretch of a heavy atom's bond to one of its light atoms can be several times too low. The layer's copies are spectators, and whatever the equation names is added to them. Every structure has that same count, which stay whole on the slab but are arranged anew, and its energy is taken against the layer alone, as its own search arranged it, which needn't be the lowest way. What is added can squeeze the spectators into the rest of a small cell, which can cost more than on a wide face at this coverage. Only a metal atom that is added, bare or in a complex, may bond to spectators, and not if one of its ligands is their like. Any other bond to one counts as another species, and so as another step. Whether such a layer would form, or last at a process's temperature, isn't tested here. Each reactant and product is at its lowest found, in a cell of its own with the whole layer. But Ru(CH2CHCH2)2(cod)* was sought by landing the free molecule, so a lower form may lie behind a barrier. A path may pass through such a form, and the values still count from the given one.", "the_layer_alone_in_rev-vdW-DF2": {"copies_by_their_bonds": {"O to 3 Ru": 12}}, "search": "The learned potential PET-MAD began 18 scans and 40 guesses with the bonds half made, tried tops in 112 further arrangements of the spectators, and refined the lowest. DFT tried 3 of its lowest paths, and a lower one may exist. Moves between sites, of the spectators too, are taken to be faster than the step.", "known_errors": ["Against 15 barriers of small molecules on Ru, Rh, Ir and NiAl, derived from measurements (three are those of functionals that match molecular beams, one of them RPBE), the mean absolute error was 0.41 eV (46% of the mean size) in rev-vdW-DF2, 0.50 (55%) in r²SCAN+rVV10, 0.35 (39%) in optB88-vdW and 0.16 (18%) in RPBE. On average rev-vdW-DF2 put the 7 from the gas 0.56 eV (77%) too low, the 5 splittings on the surface 0.29 eV (31%) too low and the 3 recombinations 0.28 eV (22%) too high. In rev-vdW-DF2, 29 differences between them of over 0.2 eV (0.87 on average) were 58% off, and 86% had the right sign. So rev-vdW-DF2 missed our pass mark (0.2 eV and 25%, with differences under 50% off and 85% right in sign). RPBE met it. Trends between faces are barely tested. No measured case had a halogen, a precursor or a large ligand, or was on Mo or a silicide.", "In all 26 whole reactions that were checked against tabulated enthalpies (of metal halides, carbonyls and RuO₄), all four methods put the way from the gaseous precursor to the film too far uphill, by a mean 1.6 to 1.9 eV a molecule (47% to 57% of the mean size). Their spread doesn't show this error, and how it's shared among the steps is unknown.", "That check is of clean faces. Among spectators only two values were checked, water's binding among O on Ru and CO's barrier to burning among O on Rh (with 0.44 of a layer, against the measured 0.5), and the mean absolute error was 0.18 eV (20% of the mean size) in rev-vdW-DF2, 0.33 (37%) in r²SCAN+rVV10, 0.18 (21%) in optB88-vdW and 0.27 (30%) in RPBE. These are too few for a pass.", "A lower arrangement may exist. A fragment that is no step's reactant has seldom had such a start.", "Of 161 random states and tops on covered faces, a search twice as long from another seed found one lower by over 0.1 eV for 29 (18%), by 1.12 eV at most, and only a higher one for 25. It found one for 1 of the 2 that had none.", "In 14 random cases with no spin in the narrower cells, VASP's r²SCAN+rVV10 gave the saddles' heights over their two ends within 0.008 eV of this program's on average (1.0% of their mean size), and 0.04 eV at worst."], "outcome": "The top is a saddle that was converged on DFT's forces, with a negative curvature along its mode. DFT relaxations from its two sides gave the structures before and after it. Those could stop at 0.05 eV/Å, so either may be a shelf and no true minimum.", "top_above_the_reactants_eV": {"covered": {"rev-vdW-DF2": 1.56, "r²SCAN+rVV10": 1.7, "optB88-vdW": 1.63, "RPBE": 1.65, "range": "0.14 eV, 9% of their mean size (0.14 eV without RPBE)"}, "clean": {"rev-vdW-DF2": 1.36, "r²SCAN+rVV10": 1.46, "optB88-vdW": 1.48, "RPBE": 1.4}}, "rise_of_the_top_from_the_clean_face_eV": {"rev-vdW-DF2": 0.91, "r²SCAN+rVV10": 1.06, "optB88-vdW": 0.69, "RPBE": 0.74, "range": "0.37 eV, 44% of their mean size (0.37 eV without RPBE)", "signs": "agree"}, "rates": {"about": "By transition-state theory, at kT/h over the highest in free energy of the top and the two sides, with no tunnelling, diffusion or count of equivalent paths. Where two fragments meet, a constant is per site, and is to be multiplied by both coverages. The adsorbate's atoms vibrate harmonically on a rigid slab, with imaginary modes and those under 50 cm⁻¹ raised to that, which understates the entropy of what is loosely bound. They leave out the layer's own vibrations and the entropy of its arrangements. The products apart have no energy here, so no rise to them is counted.", "°C": [200, 300, 400], "forward": {"rev-vdW-DF2_zero_point_change_to_the_top_eV": -0.17, "rev-vdW-DF2_prefactor_over_the_top_at_300_°C_per_s": "3.4e+12", "log10_rate_constant_per_s": {"rev-vdW-DF2": [-2.4, 0.2, 2.1], "r²SCAN+rVV10": [-3.8, -0.9, 1.1], "optB88-vdW": [-3.1, -0.3, 1.6], "RPBE": [-3.3, -0.5, 1.5], "range": [1.4, 1.1, 1.0], "range_without_RPBE": [1.4, 1.1, 1.0]}}}, "in_rev-vdW-DF2": {"apart": {"Ru(CH2CHCH2)2(cod)*": "C to 1 Ru (×2)", "O*": "O to 3 Ru"}, "along_the_path": {"before": {"eV_against_the_top_on_the_structures_mesh": -1.61, "parting_C13–H14_Å": 1.09, "forming_H14–O38_Å": 2.18, "bonded": "C to 1 Ru (×2); O to 3 Ru"}, "top": {"eV_against_the_top_on_the_structures_mesh": 0.0, "parting_C13–H14_Å": 1.58, "forming_H14–O38_Å": 1.11, "bonded": "C to 1 Ru (×2); O to 2 Ru"}, "after": {"eV_against_the_top_on_the_structures_mesh": -0.1, "parting_C13–H14_Å": 2.08, "forming_H14–O38_Å": 1.0, "bonded": "C to 1 Ru (×2); O to 2 Ru"}}, "at_the_top": {"bonds_to_the_slab_Å": {"C13–Ru(s)": [2.25], "C15–Ru(s)": [2.28], "O38–Ru(s)": [2.07, 2.1]}, "own_bonds_Å": {"Ru1–C2": 2.21, "Ru1–C5": 2.19, "C2–C5": 1.42, "Ru1–C7": 2.26, "C5–C7": 1.41, "Ru1–C10": 2.21, "Ru1–C13": 2.24, "C10–C13": 1.43, "Ru1–C15": 2.36, "C13–C15": 1.46, "Ru1–C18": 2.25, "Ru1–C20": 2.23, "C18–C20": 1.41, "C20–C22": 1.51, "C22–C25": 1.54, "Ru1–C28": 2.25, "C25–C28": 1.52, "Ru1–C30": 2.24, "C28–C30": 1.41, "C30–C32": 1.51, "C18–C35": 1.52, "C32–C35": 1.54}, "bader_charge_e": -0.4, "bader_charges_e": {"Ru1": 0.76, "C2": -0.1, "C5": -0.07, "C7": -0.12, "C10": -0.14, "C13": -0.35, "C15": -0.28, "C18": -0.1, "C20": -0.09, "C22": 0.05, "C25": 0.05, "C28": -0.12, "C30": -0.08, "C32": 0.06, "C35": 0.05, "O38": -0.96}, "work_function_eV": {"the_layer_alone": 6.06, "with_it": 4.66}, "wavenumbers_cm-1": "594i 34 37 49 66 76 105 140 162 185 192 201 210 223 247 259 271 295 299 305 308 329 338 354 374 397 414 432 469 497 502 530 552 562 647 681 684 728 774 778 784 793 797 812 825 828 856 861 880 912 924 925 928 942 959 961 972 981 994 998 1005 1009 1062 1085 1093 1118 1149 1166 1181 1206 1212 1214 1223 1242 1265 1285 1291 1321 1324 1356 1359 1367 1389 1396 1428 1431 1443 1446 1460 1468 1472 1482 1491 2901 2903 2928 2948 2960 2963 2966 2985 2994 2997 3031 3033 3034 3044 3046 3050 3055 3073 3082 3114 3129", "to_the_nearest_spectators_Å": ["H11–O(l) 2.21", "H17–O(l) 2.56", "H16–O(l) 2.93"], "structure_Å": "Ru1 0.00 0.00 4.25; C2 0.25 1.81 5.50; H3 -0.11 1.60 6.50; H4 1.23 2.30 5.46; C5 -0.66 2.08 4.44; H6 -0.35 2.71 3.61; C7 -1.84 1.31 4.32; H8 -2.45 1.43 3.42; H9 -2.39 0.99 5.21; C10 1.51 0.66 2.78; H11 2.35 -0.03 2.85; H12 1.82 1.72 2.81; C13 0.31 0.37 2.07; H14 -0.77 1.51 1.87; C15 -0.33 -0.94 2.12; H16 -1.44 -0.98 2.16; H17 0.19 -1.87 2.37; C18 -0.88 -0.83 6.15; H19 -1.58 -0.08 6.53; C20 -1.32 -1.60 5.06; H21 -2.32 -1.39 4.66; C22 -0.79 -2.97 4.71; H23 -1.23 -3.72 5.40; H24 -1.15 -3.25 3.71; C25 0.75 -3.05 4.76; H26 1.10 -3.41 5.74; H27 1.09 -3.81 4.03; C28 1.43 -1.73 4.42; H29 2.01 -1.77 3.49; C30 1.80 -0.75 5.35; H31 2.64 -0.10 5.07; C32 1.56 -0.84 6.83; H33 2.31 -1.51 7.29; H34 1.73 0.15 7.28; C35 0.14 -1.32 7.17; H36 0.10 -2.41 7.24; H37 -0.15 -0.94 8.16; O38 -1.60 2.15 1.50; Ru(s) 0.74 0.92 -0.07; Ru(s) -0.57 -1.37 -0.11; Ru(s) -0.65 3.20 -0.05; Ru(s) -1.95 1.00 -0.18; O(l) 3.57 -0.68 1.12; O(l) 2.17 -2.97 1.17; O(l) -3.33 -2.98 1.17"}}, "notes": ["Some of the clean face's values are from a cell of another width."], "doubts": ["Some of these results are doubtful; see the notes after them."], "notes_on_the_results": {"doubts": ["On PET-MAD 13 of 112 starts of Ru(CH2CHCH2)2(cod)* on the clean face broke up, so it may split as it lands. Its state is only the lowest that stayed whole."]}, "run_times": ["a search for a fragment's layers with the learned potential PET-MAD (137 atoms): 3,325 s on 16 vCPUs (AMD EPYC).", "anneals by molecular dynamics, and relaxations with a learned potential, and not DFT (112 atoms): 113 s on one shared H100.", "relaxations with a learned potential, and not DFT (112 atoms): 1 s on one shared H100.", "rev-vdW-DF2 relaxation of a slab in our DFT code, 4 runs (112 atoms): 83 to 99 s each on 16 vCPUs (AMD EPYC).", "rev-vdW-DF2 single point on a slab in our DFT code, with a search for lower electronic states, 3 runs (112 atoms): 66 to 700 s each on 16 vCPUs (AMD EPYC).", "a search for a fragment's poses with the learned potential PET-MAD (137 atoms): 1,658 s on 16 vCPUs (Intel Xeon).", "a search for a step's saddles with the learned potential PET-MAD, 2 runs (138 to 150 atoms): 2,476 to 2,838 s each on 16 vCPUs (Intel Xeon).", "a search for a fragment's poses among spectators with the learned potential PET-MAD (149 atoms): 546 s on 16 vCPUs (Intel Xeon).", "rev-vdW-DF2 search for a saddle and its ends in our DFT code, with the learned potential PET-MAD choosing the steps (150 atoms): 3,936 s on 16 vCPUs (Intel Xeon).", "r²SCAN+rVV10 single point on a slab in our DFT code, with a search for lower electronic states, 2 runs (112 to 150 atoms): 411 to 436 s each on 16 vCPUs (AMD EPYC).", "optB88-vdW single point on a slab in our DFT code, with a search for lower electronic states, 2 runs (112 to 150 atoms): 93 to 159 s each on 16 vCPUs (AMD EPYC).", "RPBE single point on a slab in our DFT code, with a search for lower electronic states, 2 runs (112 to 150 atoms): 111 to 417 s each on 16 vCPUs (AMD EPYC, Intel Xeon).", "a run of our DFT code that needed more memory (150 atoms): 438 s on 16 vCPUs (AMD EPYC).", "rev-vdW-DF2 single point on a slab in our DFT code, with a search for lower electronic states (150 atoms): 434 s on 32 vCPUs (AMD EPYC).", "rev-vdW-DF2 force constants of an adsorbate by finite differences in our DFT code, 7 runs (150 atoms): 1,405 to 2,203 s each on 16 vCPUs (AMD EPYC, Intel Xeon)."]}